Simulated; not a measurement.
{"material": "CoAl(110) on WSi₂(001) (molybdenum disilicide structure)", "family": "metal films on silicides and a germanide", "design": {"metal": "CoAl(110)", "substrate": "WSi2(001)"}, "interface": "CoAl(110) on WSi₂(001) (molybdenum disilicide structure)", "metal_structure": "caesium chloride", "model": "A clean film on a clean face, at 0 K. It is strained to a common cell with at least six of its atoms to a layer, and never to a smaller one or a multiple of that, even where the two lattices match, so it usually meets the face at many different sites. The work of adhesion is the work to part them, or twice the metal's surface energy if that is less. The contact angle follows from it by the Young–Dupré equation.", "method": "r²SCAN+rVV10 with PAW at 450 eV, in the DFT code. The learned potential PET-MAD searched for the face's reconstruction and the film's placing, and DFT relaxed the lowest that it found, with the ceramic's lower half held and the film's outer layers rigid. There is no dipole correction. Each material's crystal and surface energy, and an insulator's band edges, were calculated once beforehand, and aren't among this design's timed runs.", "check_against_measurements": {"summary": "No measurement of wetting was found for these crystals, so the values are unchecked. On insulating oxides and halides, the same method's changes were 0.73 J/m² off, against 0.84 for predicting none.", "properties": {}}, "warnings": ["The film is perfectly ordered, and none of its elements is let gather at a face. Its contact angle is only formal."], "work_of_adhesion_J_per_m2": 3.76, "work_to_part_J_per_m2": 3.76, "work_to_part_before_sides_relax_J_per_m2": 4.39, "work_to_part_by_PET_MAD_J_per_m2": 2.97, "given_back_as_sides_relax_J_per_m2": {"film": 0.59, "ceramic": 0.04}, "contact_angle_degrees": 66, "metal_surface_energy_J_per_m2": 2.67, "ceramic_surface_energy_mean_of_both_faces_J_per_m2": 2.97, "first_layer_above_highest_ceramic_atom_angstrom": 1.84, "first_layer_to_nearest_ceramic_atom": {"Al–Si": {"least_angstrom": 2.41, "mean_angstrom": 2.47, "film_atoms": 7, "film_atoms_near_the_least": 7, "near_means_within_angstrom": 0.35}, "Al–W": {"least_angstrom": 3.37, "mean_angstrom": 3.45, "film_atoms": 7, "film_atoms_near_the_least": 7, "near_means_within_angstrom": 0.35}, "Co–Si": {"least_angstrom": 2.19, "mean_angstrom": 2.23, "film_atoms": 7, "film_atoms_near_the_least": 7, "near_means_within_angstrom": 0.35}, "Co–W": {"least_angstrom": 3.21, "mean_angstrom": 3.26, "film_atoms": 7, "film_atoms_near_the_least": 7, "near_means_within_angstrom": 0.35}}, "in_the_top_angstrom_of_a_cell_of_the_bare_face": "1 Si", "area_angstrom2": 82.2, "film_principal_strains": [0.0684, -0.0212], "angle_as_laid_between_film_shortest_in_plane_bond_and_face_shortest_repeat_degrees": 21.8, "k_mesh": [4, 2, 1], "crystals": ["WSi₂ is indexed in I4/mmm, with a = 3.205 Å, c = 7.796 Å, as DFT relaxed it. It started from the Crystallography Open Database's entry 1532195, which PET-MAD relaxed first.", "CoAl is indexed in Pm-3m, with a = 2.818 Å, as DFT relaxed it. It started from the Materials Project's entry mp-284, which PET-MAD relaxed first."], "structure_relaxed_by_PET_MAD": {"cell_angstrom": [[3.205, 6.411, 0.0], [-9.616, 6.411, 0.0], [0.0, 0.0, 29.194]], "elements": ["Si", "Si", "Si", "Si", "Si", "Si", "Si", "Si", "W", "W", "W", "W", "W", "W", "W", "W", "Si", "Si", "Si", "Si", "Si", "Si", "Si", "Si", "Si", "Si", "Si", "Si", "Si", "Si", "Si", "Si", "W", "W", "W", "W", "W", "W", "W", "W", "Si", "Si", "Si", "Si", "Si", "Si", "Si", "Si", "Si", "Si", "Si", "Si", "Si", "Si", "Si", "Si", "W", "W", "W", "W", "W", "W", "W", "W", "Si", "Si", "Si", "Si", "Si", "Si", "Si", "Si", "Al", "Al", "Al", "Al", "Al", "Al", "Al", "Co", "Co", "Co", "Co", "Co", "Co", "Co", "Al", "Al", "Al", "Al", "Al", "Al", "Al", "Co", "Co", "Co", "Co", "Co", "Co", "Co", "Al", "Al", "Al", "Al", "Al", "Al", "Al", "Co", "Co", "Co", "Co", "Co", "Co", "Co", "Al", "Al", "Al", "Al", "Al", "Al", "Al", "Co", "Co", "Co", "Co", "Co", "Co", "Co"], "positions_angstrom": [[-4.808, 8.013, 5.5], [-4.808, 11.219, 5.5], [-1.603, 4.808, 5.5], [-1.603, 8.013, 5.5], [-4.808, 4.808, 5.5], [-8.014, 8.013, 5.5], [1.602, 4.808, 5.5], [-1.603, 1.603, 5.5], [-6.411, 6.411, 6.761], [-6.411, 9.616, 6.761], [-3.206, 3.206, 6.761], [-3.206, 6.411, 6.761], [-3.206, 9.616, 6.761], [-0.0, 0.0, 6.761], [-0.0, 3.206, 6.761], [-0.0, 6.411, 6.761], [-4.808, 8.014, 8.028], [-4.808, 11.219, 8.028], [-1.603, 4.808, 8.028], [-1.603, 8.014, 8.028], [-4.808, 4.808, 8.028], [-8.014, 8.014, 8.028], [1.603, 4.808, 8.028], [-1.603, 1.603, 8.028], [-6.411, 6.411, 9.328], [-6.411, 9.616, 9.328], [-3.205, 3.206, 9.328], [-3.205, 6.411, 9.328], [-3.205, 9.616, 9.328], [-0.0, 0.0, 9.328], [0.0, 3.206, 9.328], [0.0, 6.411, 9.328], [-4.808, 8.014, 10.631], [-4.808, 11.219, 10.631], [-1.603, 4.808, 10.631], [-1.603, 8.014, 10.631], [-4.808, 4.808, 10.631], [-8.014, 8.014, 10.631], [1.603, 4.808, 10.631], [-1.603, 1.603, 10.631], [-6.408, 6.408, 11.938], [-6.408, 9.609, 11.933], [-3.204, 3.218, 11.926], [-3.205, 6.416, 11.928], [-3.205, 9.625, 11.936], [0.002, -0.008, 11.926], [0.002, 3.194, 11.92], [0.003, 6.413, 11.91], [-4.805, 8.019, 13.258], [-4.808, 11.212, 13.262], [-1.599, 4.816, 13.211], [-1.603, 8.04, 13.217], [-4.808, 4.815, 13.262], [-8.007, 7.998, 13.247], [1.605, 4.784, 13.213], [-1.602, 1.599, 13.216], [-6.409, 6.412, 14.512], [-6.427, 9.608, 14.538], [-3.181, 3.238, 14.508], [-3.176, 6.427, 14.526], [-3.201, 9.626, 14.537], [3.176, 6.388, 14.518], [-0.018, 3.171, 14.483], [0.005, 6.42, 14.44], [-4.779, 8.012, 15.785], [-4.865, 11.219, 15.802], [-1.511, 4.807, 15.729], [-1.518, 8.004, 15.71], [-4.694, 4.854, 15.823], [-8.126, 7.971, 15.784], [1.51, 4.82, 15.711], [-1.644, 1.6, 15.759], [-3.474, 14.115, 17.796], [-7.144, 10.39, 17.803], [-7.612, 13.116, 17.819], [-8.583, 18.779, 17.803], [-8.095, 15.988, 17.824], [-12.238, 15.086, 17.802], [-3.086, 11.366, 17.791], [-4.871, 9.568, 17.405], [-5.34, 12.338, 17.649], [-5.861, 15.004, 17.707], [-9.798, 14.173, 17.503], [-9.528, 11.345, 17.498], [-10.358, 16.875, 17.757], [-10.872, 19.516, 17.536], [-4.667, 8.168, 19.676], [-5.12, 10.91, 19.687], [-5.58, 13.67, 19.727], [-9.703, 12.747, 19.657], [-6.041, 16.429, 19.694], [-10.156, 15.465, 19.709], [-10.62, 18.242, 19.721], [-3.75, 15.484, 19.74], [-7.404, 11.81, 19.746], [-7.868, 14.569, 19.736], [-12.007, 13.672, 19.741], [-8.329, 17.344, 19.743], [-12.451, 16.406, 19.736], [-3.291, 12.745, 19.72], [-3.521, 14.118, 21.702], [-7.184, 10.454, 21.702], [-7.642, 13.202, 21.702], [-8.558, 18.697, 21.702], [-8.1, 15.95, 21.702], [-12.221, 15.034, 21.702], [-3.063, 11.37, 21.702], [-4.895, 9.539, 21.702], [-5.353, 12.286, 21.702], [-5.81, 15.034, 21.702], [-9.932, 14.118, 21.702], [-9.474, 11.37, 21.702], [-10.39, 16.865, 21.702], [-10.848, 19.613, 21.702], [-4.666, 8.165, 23.694], [-5.124, 10.912, 23.694], [-5.582, 13.66, 23.694], [-9.703, 12.744, 23.694], [-6.04, 16.408, 23.694], [-10.161, 15.492, 23.694], [-10.619, 18.239, 23.694], [-3.75, 15.492, 23.694], [-7.413, 11.828, 23.694], [-7.871, 14.576, 23.694], [-11.992, 13.66, 23.694], [-8.329, 17.323, 23.694], [-12.45, 16.408, 23.694], [-3.292, 12.744, 23.694]]}, "structure_relaxed_by_DFT": {"cell_angstrom": [[3.205, 6.411, 0.0], [-9.616, 6.411, 0.0], [0.0, 0.0, 29.194]], "elements": ["Si", "Si", "Si", "Si", "Si", "Si", "Si", "Si", "W", "W", "W", "W", "W", "W", "W", "W", "Si", "Si", "Si", "Si", "Si", "Si", "Si", "Si", "Si", "Si", "Si", "Si", "Si", "Si", "Si", "Si", "W", "W", "W", "W", "W", "W", "W", "W", "Si", "Si", "Si", "Si", "Si", "Si", "Si", "Si", "Si", "Si", "Si", "Si", "Si", "Si", "Si", "Si", "W", "W", "W", "W", "W", "W", "W", "W", "Si", "Si", "Si", "Si", "Si", "Si", "Si", "Si", "Al", "Al", "Al", "Al", "Al", "Al", "Al", "Co", "Co", "Co", "Co", "Co", "Co", "Co", "Al", "Al", "Al", "Al", "Al", "Al", "Al", "Co", "Co", "Co", "Co", "Co", "Co", "Co", "Al", "Al", "Al", "Al", "Al", "Al", "Al", "Co", "Co", "Co", "Co", "Co", "Co", "Co", "Al", "Al", "Al", "Al", "Al", "Al", "Al", "Co", "Co", "Co", "Co", "Co", "Co", "Co"], "positions_angstrom": [[-4.808, 8.013, 5.5], [-4.808, 11.219, 5.5], [-1.603, 4.808, 5.5], [-1.603, 8.013, 5.5], [-4.808, 4.808, 5.5], [-8.014, 8.013, 5.5], [1.602, 4.808, 5.5], [-1.603, 1.603, 5.5], [-6.411, 6.411, 6.761], [-6.411, 9.616, 6.761], [-3.206, 3.206, 6.761], [-3.206, 6.411, 6.761], [-3.206, 9.616, 6.761], [-0.0, 0.0, 6.761], [-0.0, 3.206, 6.761], [-0.0, 6.411, 6.761], [-4.808, 8.014, 8.028], [-4.808, 11.219, 8.028], [-1.603, 4.808, 8.028], [-1.603, 8.014, 8.028], [-4.808, 4.808, 8.028], [-8.014, 8.014, 8.028], [1.603, 4.808, 8.028], [-1.603, 1.603, 8.028], [-6.411, 6.411, 9.328], [-6.411, 9.616, 9.328], [-3.205, 3.206, 9.328], [-3.205, 6.411, 9.328], [-3.205, 9.616, 9.328], [0.0, 0.0, 9.328], [0.0, 3.206, 9.328], [0.0, 6.411, 9.328], [-4.808, 8.014, 10.631], [-4.808, 11.219, 10.631], [-1.603, 4.808, 10.631], [-1.603, 8.014, 10.631], [-4.808, 4.808, 10.631], [-8.014, 8.014, 10.631], [1.603, 4.808, 10.631], [-1.603, 1.603, 10.631], [-6.41, 6.408, 11.942], [-6.411, 9.61, 11.936], [-3.201, 3.212, 11.931], [-3.205, 6.414, 11.932], [-3.206, 9.62, 11.938], [-0.001, -0.003, 11.929], [-0.003, 3.198, 11.926], [0.002, 6.413, 11.921], [-4.811, 8.013, 13.253], [-4.81, 11.214, 13.25], [-1.593, 4.816, 13.208], [-1.597, 8.028, 13.212], [-4.802, 4.81, 13.246], [-8.016, 8.002, 13.234], [1.595, 4.794, 13.206], [-1.605, 1.598, 13.214], [-6.411, 6.404, 14.548], [-6.43, 9.596, 14.548], [-3.189, 3.233, 14.529], [-3.191, 6.426, 14.531], [-3.199, 9.625, 14.545], [3.192, 6.386, 14.526], [-0.01, 3.176, 14.507], [0.01, 6.424, 14.481], [-4.775, 8.031, 15.777], [-4.87, 11.185, 15.772], [-1.556, 4.806, 15.698], [-1.554, 8.005, 15.68], [-4.706, 4.842, 15.784], [-8.118, 7.969, 15.755], [1.549, 4.819, 15.673], [-1.6, 1.62, 15.747], [-3.45, 14.149, 17.741], [-7.155, 10.394, 17.744], [-7.608, 13.087, 17.758], [-8.59, 18.813, 17.746], [-8.116, 16.014, 17.764], [-12.248, 15.1, 17.742], [-3.094, 11.369, 17.733], [-4.882, 9.589, 17.401], [-5.273, 12.466, 17.508], [-5.95, 15.015, 17.606], [-9.765, 14.187, 17.414], [-9.554, 11.358, 17.39], [-10.341, 16.879, 17.692], [-10.901, 19.467, 17.459], [-4.661, 8.178, 19.615], [-5.129, 10.937, 19.609], [-5.587, 13.681, 19.647], [-9.705, 12.758, 19.573], [-6.045, 16.434, 19.611], [-10.163, 15.477, 19.638], [-10.619, 18.259, 19.652], [-3.746, 15.502, 19.669], [-7.42, 11.809, 19.683], [-7.877, 14.574, 19.654], [-11.998, 13.693, 19.677], [-8.327, 17.363, 19.674], [-12.46, 16.421, 19.664], [-3.296, 12.761, 19.645], [-3.526, 14.131, 21.628], [-7.189, 10.467, 21.628], [-7.647, 13.215, 21.628], [-8.563, 18.71, 21.628], [-8.105, 15.962, 21.628], [-12.226, 15.046, 21.628], [-3.068, 11.383, 21.628], [-4.9, 9.551, 21.628], [-5.357, 12.299, 21.628], [-5.815, 15.046, 21.628], [-9.937, 14.131, 21.628], [-9.479, 11.383, 21.628], [-10.394, 16.878, 21.628], [-10.852, 19.626, 21.628], [-4.671, 8.178, 23.62], [-5.128, 10.925, 23.62], [-5.586, 13.673, 23.62], [-9.708, 12.757, 23.62], [-6.044, 16.42, 23.62], [-10.166, 15.504, 23.62], [-10.624, 18.252, 23.62], [-3.755, 15.504, 23.62], [-7.418, 11.841, 23.62], [-7.876, 14.588, 23.62], [-11.997, 13.673, 23.62], [-8.334, 17.336, 23.62], [-12.455, 16.42, 23.62], [-3.297, 12.757, 23.62]]}, "run_times": ["search of a film's placings with PET-MAD (128 atoms): 55 s on 16 vCPUs (Intel Xeon).", "r²SCAN+rVV10 relaxation of a slab, 5 runs (56 to 128 atoms): 39 to 350 s each on 16 vCPUs (AMD EPYC, Intel Xeon)."]}